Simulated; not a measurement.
{"formula": "ScVO3", "space_group": "R-3", "property": "lattice thermal conductivity", "of": {"temperature_K": 300}, "method": {"name": "the phonons' Boltzmann equation with three-phonon, four-phonon and isotope scattering but none by spins, and wave-like tunnelling between branches, on forces from r²SCAN+U", "program": "The DFT code, phono3py 4.13 and FourPhonon 1.3, with our own scripts for the force constants", "known_error": "Our test against measurement left out runs that failed such a check."}, "notes": ["The crystal is taken as perfectly ordered, and any mixing of its elements on one kind of site, as in a solid solution, would usually lower the conductivity, and greatly if their masses differ widely.", "The forces are those of the ferromagnetic state that was calculated, at 0 K. Heat that the spins carry is left out, and so is their scattering of phonons. That scattering would lower the lattice's part, above all where the spins are disordered. In our test at 300 K, MnF₂, MnO and MnTe, and NiO and Fe₂O₃ with a U, came out at 0.7 to 1.4 times their measured conductivities, but Cr₂O₃ at 3.4 times.", "Wavevectors q are in the reciprocal axes of the conventional cell.", "The remaining notes are on the crystal's structure and ground state.", "In our tests on oxides, the gap in r²SCAN with a U missed measured ones by 0.5 eV on average, and was about as often too wide as too narrow.", "r²SCAN+U can choose the wrong magnetic order, or give one to a crystal that really has none."], "caution": "Some of these results are doubtful; see the notes after them.", "structure": {"cell": {"a": 5.197, "c": 14.026}, "sites": [["Sc", "6c", 0, 0, 0.1405], ["V", "6c", 0, 0, 0.3491], ["O", "18f", 0.0092, 0.3042, 0.2522]], "relaxed_in": "r²SCAN+U (U = 1 eV on V)", "starting_structure": "a calculated one from the Alexandria database"}, "values": {"conductivity_W_per_m_K": null}, "ground_state": {"method": "r²SCAN+U", "program": "dft", "energy_above_hull_meV_per_atom": 46, "magnetic_order": "ferromagnetic", "kind_of_order_is_decided_in_this_method": false}, "notes_on_the_results": {"notes": ["The conductivity isn't settled, since the fitted force constants miss the cubic forces by 28.6%, where the limit is 25%. That is a failure of the fit, which in a magnet or a metal can come of the electrons changing their state as the atoms move.", "The solution itself came to 9.36 W/(m K), as a mean over directions. That and the figures below may be far off, and count as no values. The force constants were fitted to the forces in 142 randomly displaced supercells, with Born charges found by perturbation theory with PBEsol+U, on the crystal as relaxed in that, with a U of 2.4 eV on V.", "By direction, the solution came to 8.87 W/(m K) in the plane of a and b, and 10.3 along c.", "The heat capacity is 2.91 MJ/(m³ K). In displacements as large as classical thermal motion's, the cubic forces are 16% of the harmonic ones. The strongest bonds set that figure, which says little of a loosely held atom. Over all the modes, most of which carry little heat, the phonons' widths are on average 2.1% of their frequencies. Four-phonon collisions make 3% of the scattering of those that carry the heat.", "Half of the heat is carried by phonons below 101 cm⁻¹, and nine tenths below 264, in a spectrum that reaches 686. Half is carried by free paths of over 26 nm, in modes that hold 1.1% of the heat capacity. Half is carried by phonons that are faster than 4.2 km/s, and half by those that live longer than 5.7 ps. These medians follow whichever modes still carry the heat, so more scattering can raise them.", "By frequency, in steps of 50 cm⁻¹ from zero, the shares of the heat are 16, 34, 22, 10, 7, 4 and 3%, with 4% above 350. By branch, counted from the lowest at each wavevector, the first 6 carry 17, 34, 26, 2, 4 and 3%, and the other 24 together 14%.", "These are the 8 modes with the largest shares of the heat on this mesh of 1,089 wavevectors, each with its number of equivalent wavevectors, its frequency, speed and lifetime, and their joint share: branch 3 at q = (1/11, 0, 0), ×6, 58 cm⁻¹, 8.5 km/s, 19 ps, 5.4%; branch 3 at q = (0, 0, 1/3), ×2, 64 cm⁻¹, 7.9 km/s, 34 ps, 3.8%; branch 2 at q = (1/11, 0, 1/3), ×6, 45 cm⁻¹, 4.4 km/s, 46 ps, 3.5%; branch 2 at q = (1/11, 0, 0), ×6, 30 cm⁻¹, 4.5 km/s, 44 ps, 3.5%; branch 2 at q = (0, 1/11, 1/3), ×6, 48 cm⁻¹, 4.6 km/s, 36 ps, 3.0%; branch 3 at q = (1/11, 0, 1/3), ×6, 88 cm⁻¹, 8.1 km/s, 11 ps, 2.9%; branch 1 at q = (1/11, 0, 0), ×6, 26 cm⁻¹, 4.0 km/s, 29 ps, 1.8%; branch 3 at q = (0, 1/11, 1/3), ×6, 85 cm⁻¹, 7.8 km/s, 7.4 ps, 1.7%. The modes nearest Γ also stand for the longer waves that the mesh misses, so their shares, and those of the lowest frequencies, depend on the mesh.", "It would be 3% higher without four-phonon scattering, the same with one isotope of each element, and the same by relaxation times, which treat every collision as resisting the flow. Tunnelling between modes gives 7% of it, or 0.64 W/(m K), which is left out of the shares of the heat above. Our own correction for the longest sound waves, which phono3py's mesh samples poorly, gives 12% of the conductivity. In grains of 100 nm, whose walls scatter every phonon, it is 6.70 W/(m K), or 72% as much. Of the heat in those grains, tunnelling aside, half is carried below 126 cm⁻¹ and nine tenths below 302, and the lowest three branches carry 68%. With the bulk crystal's tunnelling, the conductivity within such a grain is 6.57 W/(m K) along a, 6.57 along b and 6.96 along c. Tunnelling isn't calculated again for the mean values without four-phonon scattering, with one isotope of each element and in grains, but is held at 0.64 W/(m K).", "By the fitted force constants, the lowest optical mode at Γ is 215 cm⁻¹, moving the atoms mostly along c, with 51% of its kinetic energy on Sc and 47% on V; and the lowest mode of the waves that double the cell, at q = (1/2, 0, 1/2), is 133 cm⁻¹, with 37% of its kinetic energy on V, 35% on O and 28% on Sc.", "A separate calculation of its harmonic spectrum, by frozen waves, found no imaginary mode at its own wavevectors.", "The remaining notes are on the crystal's structure and ground state.", "Another structure of this formula, one from the Materials Project in space group Pnma, lies 11 meV per atom below the crystal.", "The magnetic order is undecided, since the lowest states are too close to rank with confidence.", "The gap depends on the order: in r²SCAN+U and on the same k-points, another state, with opposed spins and no net moment, has a gap that is 0.26 eV wider."]}, "run_times": {"this_property": ["Drawing of randomly displaced supercells: 1 s on 4 vCPUs (Intel Xeon).", "r²SCAN+U single point, 146 runs (spin-polarised): from 22 s (30 atoms, 18 k-points) to 4.8 min (50 atoms, 16 k-points) on 16 vCPUs (AMD EPYC), summing to 2.2 h.", "PBEsol+U single point, 5 runs (10 atoms, spin-polarised): from 10 s (98 k-points) to 11 s (4×4×4 k-mesh, light settings) on 4 vCPUs (AMD EPYC), summing to 53 s.", "PBEsol+U search for the lowest filling of the orbitals, 2 runs (10 atoms, spin-polarised, light settings): 4 s (3×3×3 k-mesh) and 19 s (25 k-points) on 4 vCPUs (AMD EPYC).", "PBEsol+U relaxation (10 atoms, 98 k-points, spin-polarised, 6 steps): 21 s on 4 vCPUs (AMD EPYC).", "PBEsol+U single point with band energies, 2 runs (10 atoms, 7×7×7 k-mesh, spin-polarised): 10 s (bands at 18 k-points) and 24 s (bands at 93 k-points) on 4 vCPUs (AMD EPYC).", "PBEsol+U DFPT permittivity and Born charges with their ground state (10 atoms, 6×6×6 k-mesh, 6×6×6 k-mesh for the field's response in a reduced basis, 800-point k-mesh for the sum of the electric susceptibility, spin-polarised): 2.6 min on 16 vCPUs (AMD EPYC).", "phono3py and FourPhonon, phonon Boltzmann transport with three-phonon scattering and randomly sampled four-phonon processes, after a fit of force constants to given forces (10 atoms, 1,089 three-phonon q-points): 5.4 min on 16 vCPUs (AMD EPYC).", "Together these used 38 vCPU-hours."]}}